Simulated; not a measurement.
{"formula": "Y2Cr3O12", "space_group": "P-1", "property": "electric field gradients and quadrupole couplings", "method": {"name": "r²SCAN", "program": "dft", "known_error": "In our tests on 74 crystals, 83 quadrupole couplings of various elements lay typically 10% from the measured ones, and within 25% four times in five, though small ones can be far off."}, "notes": ["The gradients are for atoms at rest. Vzz is the tensor's principal value of largest size. A coupling is the size of eQVzz/h, for the isotope's tabulated quadrupole moment Q (Stone, IAEA, INDC(NDS)-0833, 2021). A site's number counts its element's sites in the structure's order.", "The remaining notes are on the crystal's structure and ground state.", "The gap in r²SCAN is typically 20 to 30% too narrow, by our tests."], "caution": "Some of these results are doubtful; see the notes after them.", "values": {"sites": {"Y1": {"Vzz_1e21_V_per_m2": -3.48, "asymmetry": 0.13}, "Y2": {"Vzz_1e21_V_per_m2": -4.49, "asymmetry": 0.97}, "Cr1": {"Vzz_1e21_V_per_m2": 5.13, "asymmetry": 0.4, "isotope": "53Cr", "quadrupole_coupling_size_MHz": 18.6, "highest_NQR_line_MHz": 9.54}, "Cr2": {"Vzz_1e21_V_per_m2": 2.46, "asymmetry": 0.99, "isotope": "53Cr", "quadrupole_coupling_size_MHz": 8.92, "highest_NQR_line_MHz": 5.14}, "Cr3": {"Vzz_1e21_V_per_m2": -2.78, "asymmetry": 0.5, "isotope": "53Cr", "quadrupole_coupling_size_MHz": 10.1, "highest_NQR_line_MHz": 5.25}, "O1": {"Vzz_1e21_V_per_m2": 5.27, "asymmetry": 0.39, "Vzz_axis": "towards a neighbouring Cr", "isotope": "17O", "quadrupole_coupling_size_MHz": 3.26, "highest_NQR_line_MHz": 0.952}, "O2": {"Vzz_1e21_V_per_m2": 5.19, "asymmetry": 0.64, "Vzz_axis": "towards a neighbouring Cr", "isotope": "17O", "quadrupole_coupling_size_MHz": 3.21, "highest_NQR_line_MHz": 0.902}, "O3": {"Vzz_1e21_V_per_m2": -3.35, "asymmetry": 0.98, "isotope": "17O", "quadrupole_coupling_size_MHz": 2.07, "highest_NQR_line_MHz": 0.55}, "O4": {"Vzz_1e21_V_per_m2": 3.58, "asymmetry": 0.98, "isotope": "17O", "quadrupole_coupling_size_MHz": 2.22, "highest_NQR_line_MHz": 0.589}, "O5": {"Vzz_1e21_V_per_m2": 3.81, "asymmetry": 0.66, "Vzz_axis": "at 17° to its shortest bond (to Cr)", "isotope": "17O", "quadrupole_coupling_size_MHz": 2.36, "highest_NQR_line_MHz": 0.66}, "O6": {"Vzz_1e21_V_per_m2": 3.75, "asymmetry": 0.8, "Vzz_axis": "towards a neighbouring Cr", "isotope": "17O", "quadrupole_coupling_size_MHz": 2.32, "highest_NQR_line_MHz": 0.635}, "O7": {"Vzz_1e21_V_per_m2": 5.13, "asymmetry": 0.55, "Vzz_axis": "towards a neighbouring Cr", "isotope": "17O", "quadrupole_coupling_size_MHz": 3.18, "highest_NQR_line_MHz": 0.904}, "O8": {"Vzz_1e21_V_per_m2": -3.74, "asymmetry": 0.89, "Vzz_axis": "at 80° to its shortest bond (to Cr)", "isotope": "17O", "quadrupole_coupling_size_MHz": 2.32, "highest_NQR_line_MHz": 0.623}, "O9": {"Vzz_1e21_V_per_m2": 4.02, "asymmetry": 0.64, "Vzz_axis": "at 13° to its shortest bond (to Cr)", "isotope": "17O", "quadrupole_coupling_size_MHz": 2.49, "highest_NQR_line_MHz": 0.699}, "O10": {"Vzz_1e21_V_per_m2": 4.14, "asymmetry": 0.34, "Vzz_axis": "towards a neighbouring Cr", "isotope": "17O", "quadrupole_coupling_size_MHz": 2.56, "highest_NQR_line_MHz": 0.752}, "O11": {"Vzz_1e21_V_per_m2": -3.51, "asymmetry": 0.64, "Vzz_axis": "at 88° to its shortest bond (to Cr)", "isotope": "17O", "quadrupole_coupling_size_MHz": 2.18, "highest_NQR_line_MHz": 0.611}, "O12": {"Vzz_1e21_V_per_m2": 4.75, "asymmetry": 0.17, "Vzz_axis": "towards a neighbouring Cr", "isotope": "17O", "quadrupole_coupling_size_MHz": 2.94, "highest_NQR_line_MHz": 0.876}}}, "structure": {"cell": {"a": 5.032, "b": 6.747, "c": 14.05, "alpha": 84.35, "beta": 80.03, "gamma": 68.64}, "sites": [["Y", "2i", 0.1208, 0.2053, 0.0471], ["Y", "2i", 0.1371, 0.8696, 0.374], ["Cr", "2i", 0.3483, 0.9823, 0.7977], ["Cr", "2i", 0.3714, 0.6201, 0.1211], ["Cr", "2i", 0.4071, 0.2751, 0.4523], ["O", "2i", 0.1382, 0.0248, 0.9083], ["O", "2i", 0.1694, 0.5426, 0.0592], ["O", "2i", 0.2096, 0.2819, 0.5577], ["O", "2i", 0.1963, 0.6888, 0.2267], ["O", "2i", 0.1746, 0.9003, 0.7317], ["O", "2i", 0.3052, 0.1474, 0.3822], ["O", "2i", 0.2461, 0.86, 0.5315], ["O", "2i", 0.3256, 0.5694, 0.8695], ["O", "2i", 0.3362, 0.1862, 0.1803], ["O", "2i", 0.3728, 0.5131, 0.4072], ["O", "2i", 0.4033, 0.1876, 0.7427], ["O", "2i", 0.4477, 0.8235, 0.0574]], "relaxed_in": "r²SCAN", "starting_structure": "a calculated one from the Materials Project"}, "ground_state": {"method": "r²SCAN", "program": "dft", "energy_above_hull_meV_per_atom": 31, "magnetic_order": "none"}, "notes_on_the_results": {"notes": ["By Löwdin's projections, O1's p orbital along the axis of Vzz holds 1.53 electrons, and the two across it 1.67 each on average; O2's p orbital along the axis of Vzz holds 1.51 electrons, and the two across it 1.66 each on average; O7's p orbital along the axis of Vzz holds 1.52 electrons, and the two across it 1.66 each on average. These counts move charge from anions to cations, so they compare only between sites with like neighbours, and to about 0.03 electron. In our tests an imbalance of under 0.2 electron followed the gradient poorly.", "Where the asymmetry is near 1, Vzz's sign and axis say little.", "The remaining notes are on the crystal's structure and ground state.", "The crystal lies 31 meV per atom above another structure of this formula, one built by analogy with a form of Y₂Mo₃O₁₂, in space group Pba2."]}, "run_times": {"this_property": ["r²SCAN single point with electric field gradients (34 atoms, 96 k-points): 47 s on 16 vCPUs (Intel Xeon).", "r²SCAN single point (34 atoms, 96 k-points): 85 s on 16 vCPUs (Intel Xeon).", "Together these used 35 vCPU-minutes."]}}